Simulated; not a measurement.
{"formula": "Sr3Ca2", "space_group": "R-3m", "property": "Bader charges", "method": {"name": "r²SCAN, with Bader's analysis of the density", "program": "our DFT code", "known_error": "In our tests on over 100 crystals, our DFT code's and VASP's mean charges of an element differed by 0.01 e in the median, and by about 0.3 e at most, in perchlorates, where our DFT code's match a calculation with all the electrons."}, "notes": ["Sites are numbered by element in the order of the structure's list, and are given only where an element's atoms differ by 0.05 e or more.", "A Bader charge is not an oxidation state: in a salt it's usually smaller, and in an alloy it also counts how the atoms share the space.", "Our own script averages the atoms' charges, and gives any maximum of the density on a bond between two like atoms of a non-metal or metalloid to those atoms."], "caution": "Some of these results are doubtful; see the notes after them.", "values": {"mean_charges_e": null}, "structure": {"cell": {"a": 4.152, "c": 51.553}, "sites": [["Sr", "3a", 0, 0, 0], ["Sr", "6c", 0, 0, 0.2018], ["Ca", "6c", 0, 0, 0.3992]], "relaxed_in": "r²SCAN", "starting_structure": "a calculated one from the Alexandria database"}, "ground_state": {"method": "r²SCAN", "program": "our DFT code", "energy_above_hull_meV_per_atom": 21, "magnetic_order": "antiferromagnetic"}, "notes_on_the_results": {"notes": ["A run for this analysis departs from the ground state's: a moment differs by 0.18 μB. So one of the two isn't converged, or they are in different states. For that reason its figures, which follow, don't count as the crystal's values.", "Bader charges, in e, as each element's mean: Sr +0.38 and Ca −0.57.", "Where an element's atoms differ, their charges by site are: Sr1 +0.55 and Sr2 +0.29.", "The atoms' regions have mean volumes, in Å³, of: Sr 45.0 and Ca 60.7.", "The remaining notes are on the crystal's structure and ground state.", "Only some starts reach its moments, and DFT often gives such a metal moments that the real one lacks, so this one's may not be real."]}, "run_times": {"this_property": ["Our DFT code, r²SCAN single point with Bader charges, 2 runs (10 atoms, 256 k-points, spin-polarised): 1.9 min each on 16 vCPUs (AMD EPYC)."]}}